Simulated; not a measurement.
{"property": "capture of carriers at a defect's level", "host": "β-Si₃N₄", "formula": "Si3N4", "space_group": "P6_3/m", "defect": "Ge on a site of Si next to P on a site of Si", "symbol": "Ge_Si–P_Si", "level": "(-2/-3)", "series": ["Capture at the levels of Ge_Si–P_Si in β-Si₃N₄", "Capture at the (-2/-3) level of Ge_Si in β-Si₃N₄, alone and with a neighbouring defect", "Capture at the (-2/-3) level of P_Si in β-Si₃N₄, alone and with a neighbouring defect"], "method": "Every value is calculated by DFT, and not measured, in our plane-wave PAW DFT code. Each is under its method's name: the screened hybrid HSE06; DD-r²SCAN, which is r²SCAN with a share of 1/ε∞ = 0.248 of unscreened exact exchange; the middle-range hybrid HISS; or plain r²SCAN, whose gap is too narrow. The cell has 168 sites, on r²SCAN's lattice, with one mean-value k-point and smooth cutoffs centred on 480 eV (HSE06 and HISS) and 510 eV (DD-r²SCAN and r²SCAN). Each charge's start came from a search of many sites, shapes and spins in r²SCAN and HSE06, on an earlier build. HSE06 relaxed those starts. To find two states that a downhill path joins, one charge's structure is then given the other charge and relaxed. Each method relaxed both states at those spins, and followed each along the line through the minima, with closed shells kept unpolarised. Lower electronic states were searched for at both minima's structures, and not at the other points. The points take a looser SCF tolerance than the default, which moved a test's energy by under 0.2 meV. Where the carrier leaves its orbital on the defect, the difference of the two curves is extended as a straight line. Levels have Kumagai and Oba's correction (Phys. Rev. B 89, 195205), and count from that method's own band edges. The ions beyond the cell are added, as a second vibration that a point charge displaces, to the relaxation energies, Huang–Rhys factors, light, barriers and cross-sections. Cross-sections follow Alkauskas, Yan and Van de Walle (Phys. Rev. B 90, 075202), on each method's anharmonic curves. All take HSE06's electron–phonon coupling with the bands within 26 meV of the edge, uncorrected for the cell's charge, and a point charge's Sommerfeld factor at HSE06's harmonic mean mass. That analysis is by our own code. There is no spin–orbit coupling, dispersion term, vibrational entropy or narrowing of the gap by vibrations.", "lab_check": {"result": "This kind missed most of the marks that were set before it was compared with measurements. Only its levels passed. The figures are HSE06's, mostly for Si, Ge and GaN, and no gate oxide or silicon nitride was checked.", "levels": "Passed in HSE06 and DD-r²SCAN, and missed in the other two. 55 of 57 were found, and missed by 0.13 eV on average (10% of the gap), and by up to 0.67. DD-r²SCAN's missed by 0.13, HISS's by 0.18 and r²SCAN's by 0.28. Differences within a host missed by 0.14 eV, which is 90% of their mean size, though those over 0.2 eV had the right sign in 93% of pairs. The only three in oxides (Ga₂O₃ and ZnO) were all about 0.4 eV too shallow (34 to 71% of their depth). HSE06's gaps of GaN and AlN are 8% too narrow, and the other hybrids' 5 to 16% too wide. Oxides' gaps may be further off.", "relaxation_energies": "Missed. 20 were too large by 0.17 eV on average (53% of the measured mean), as an offset and not a factor, and the other hybrids' were larger still. In GaN about 0.07 eV of that comes from how the measured ones are defined. Changes within a host were good to 28%, and those over 0.1 eV had the right sign in 96% of pairs. Ten phonon energies were 37% too low, largely as they leave out the ions beyond the cell.", "light": "Missed. All 16 energies were too low, by 0.45 eV on average (17%; DD-r²SCAN's missed by 12% and HISS's by 11%) and by up to 1.3 in ZnO, though changes over 0.2 eV within a host all had the right sign. Ten widths in GaN were within 11% on average, but their order was unreliable.", "cross_sections": "Missed badly. 30 of 44 got a value. The 16 that release under three times their relaxation energy were off by a median factor of 10, and by up to 10⁵. The other 14 were off by a median factor of about 6,000, and by up to 10¹⁰ or more, nearly all too low, as were all 7 at attractive centres.", "barriers": "Missed. The cross-sections' own had a value for only 11, which missed by 0.02 eV on average, or as much as their size. Of the 16 classical barriers on the curves, 8 were under 0.1 eV, and the rest were 0.12 to 2.3 eV. So a high barrier or a small cross-section here doesn't show that the real capture is slow."}, "known_error": "A random sample, of 69 levels of 25 defects, was repeated in HSE06 in a cell about twice as large, at one k-point. In gaps over 2 eV the levels moved by 0.3% of the gap on average, the relaxation energies by 1.5% of their mean and the barriers by 5% of theirs. In narrower gaps those were 1.3%, 7% and 27%, the last mostly in a few cases. Cross-sections typically moved under twofold, but at worst by over 10⁵ (in Ge). By the later, fuller set of those repeats, about one in nine distances between the minima, and one in seven Huang–Rhys factors, moved by 10% or more. Searching 26 crossings in all coordinates changed their barriers by about 20% of their mean, and lowered 5 by over 0.1 eV. In a small cell, VASP's HSE06 repeated 172 sums of the two relaxation energies to 0.3% of their mean in the wider gaps, and to 0.5% in the narrower. In one more it ended in another electronic state, and was 55% higher. A barrier that rests on an extended curve is rough. Searching 61 defects again, with three times the random moves, found a lower state at 7 of their 183 stable charges (4%).", "definitions": "Q is the mass-weighted distance along the straight line from the higher charge's minimum (x = 0) to the lower's (x = 1). A charge's relaxation energy is its energy at the other's structure above its own minimum. Its phonon energy is from the cell's curvature along Q about that minimum, and its Huang–Rhys factor counts the phonons in its relaxation. A barrier on the curves is the least classical energy at which the two states meet, with the carrier at its band's edge. Tunnelling or a crossing off the line can make a real activation energy far lower, and a repulsive centre's field adds to it. Marcus's is (released − λ)²/4λ, for the mean relaxation energy λ, where the two are within twofold. A capture is inverted if it releases more than the final charge's relaxation energy. Light's energies are vertical ones, between the level and that band's edge. They're given where they lie in the gap and both charges keep the carrier on the defect, and don't show that it glows. A width is at half height, for a Gaussian. It takes one vibration along the line for all those in the cell, and so is narrower than they would give wherever soft and stiff ones both take part. A cross-section is for direct capture by many phonons alone, into one final structure, and is the coefficient over √(3kT/m), with the density-of-states mass. It leaves out capture through excited or hydrogen-like states, other vibrations, Auger capture and light, so a real one can be far larger. The carrier is taken to be in its band, though many oxides trap holes by themselves. A host's atom between the sites, with an empty site beside it, has sometimes just swung aside by about 1 Å, with its bonds whole. A small v is a vacancy.", "notes_with_values_in_HSE06_unless_they_name_another_method": ["Some of these results are doubtful; see the notes after them."], "band_gap_eV": {"HSE06": 5.77, "DD-r²SCAN": 6.95, "HISS": 6.62, "r²SCAN": 4.99}, "level_above_valence_band_eV": {"HSE06": 4.65, "DD-r²SCAN": 5.29, "HISS": 5.26, "r²SCAN": 4.05}, "distance_between_the_minima_u½Å": {"HSE06": 2.23, "DD-r²SCAN": 2.2, "HISS": 2.23, "r²SCAN": 2.19}, "longest_move_of_an_atom_Å": {"HSE06": 0.28, "DD-r²SCAN": 0.27, "HISS": 0.28, "r²SCAN": 0.27}, "part_of_each_relaxation_energy_from_ions_beyond_the_cell_eV": 0.21, "states": [{"charge": -2, "net_spin_μB": 1, "structure_in_HSE06": "One Ge lies on a 4-fold site of Si, with 4 N at 1.82 to 1.83 Å. One P lies between the sites, with 2 N at 1.73 to 1.75 Å. A 4-fold site of Si is empty, 4.64 Å from the Ge and 1.67 Å from the P. Those two atoms are 3.28 Å apart.", "relaxation_energy_eV": {"HSE06": 1.35, "DD-r²SCAN": 1.4, "HISS": 1.46, "r²SCAN": 1.3}, "phonon_energy_meV": {"HSE06": 44, "DD-r²SCAN": 45, "HISS": 46, "r²SCAN": 43}, "Huang_Rhys_factor": {"HSE06": 28.0, "DD-r²SCAN": 28.0, "HISS": 29.0, "r²SCAN": 27.0}}, {"charge": -3, "net_spin_μB": 0, "structure_in_HSE06": "One Ge lies on a 4-fold site of Si, with 4 N at 1.82 to 1.84 Å. One P lies between the sites, with 2 N at 1.78 Å and 1 Si at 2.23 Å. A 4-fold site of Si is empty, 4.64 Å from the Ge and 1.82 Å from the P. Those two atoms are 3.18 Å apart.", "relaxation_energy_eV": {"HSE06": 1.29, "DD-r²SCAN": 1.34, "HISS": 1.33, "r²SCAN": 1.27}, "phonon_energy_meV": {"HSE06": 51, "DD-r²SCAN": 53, "HISS": 54, "r²SCAN": 51}, "Huang_Rhys_factor": {"HSE06": 23.0, "DD-r²SCAN": 23.0, "HISS": 23.0, "r²SCAN": 22.0}}], "electron_capture": {"reaction": "Ge_Si–P_Si(-2) + e⁻ → Ge_Si–P_Si(-3)", "centre": "repulsive", "energy_released_eV": {"HSE06": 1.12, "DD-r²SCAN": 1.66, "HISS": 1.37, "r²SCAN": 0.94}, "barrier_on_the_curves_eV": {"HSE06": 0.01, "DD-r²SCAN": 0.03, "HISS": 0.0, "r²SCAN": 0.03}, "Marcus's_barrier_eV": {"HSE06": 0.01, "DD-r²SCAN": 0.02, "HISS": 0.0, "r²SCAN": 0.02}, "emitted_light_eV": {"DD-r²SCAN": 0.32}, "absorbed_light_that_frees_the_carrier_eV": {"HSE06": 2.47, "DD-r²SCAN": 3.06, "HISS": 2.82, "r²SCAN": 2.24}, "doubts_on_the_cross_section": "A point charge overstates the repulsion of so heavy or weakly screened a carrier.", "direct_multiphonon_cross_section_at_300_K_cm²": {"HSE06": 1e-20, "DD-r²SCAN": 7.2e-21, "HISS": 1.3e-20, "r²SCAN": 5.4e-21}, "its_range_among_the_hybrids_in_decades": 0.3, "in_HSE06": {"coupling_eV_per_u½Å": 0.012, "coupling_taken_at": "Ge_Si–P_Si(-3)", "Sommerfeld_factor_at_300_K": 1.1e-05, "coefficient_at_300_K_cm³_per_s": 1.4e-13, "cross_section_cm²": {"150 K": 3.6e-22, "450 K": 4.6e-20}, "its_activation_energy_near_300_K_eV": 0.11}}, "hole_capture": {"reaction": "Ge_Si–P_Si(-3) + h⁺ → Ge_Si–P_Si(-2)", "centre": "attractive", "energy_released_eV": {"HSE06": 4.65, "DD-r²SCAN": 5.29, "HISS": 5.26, "r²SCAN": 4.05}, "barrier_rests_on_an_extended_curve_in": "HSE06, DD-r²SCAN and HISS", "barrier_on_the_curves_eV": {"HSE06": "over 2.5", "DD-r²SCAN": "over 2.5", "HISS": "over 2.5", "r²SCAN": "not found, as too few points count"}, "Marcus's_barrier_eV": {"HSE06": 2.09, "DD-r²SCAN": "over 2.5", "HISS": "over 2.5", "r²SCAN": 1.49}, "emitted_light_eV": {"HSE06": 3.3, "DD-r²SCAN": 3.89, "HISS": 3.8, "r²SCAN": 2.75}, "its_width_at_0_K_eV": {"HSE06": 0.64, "DD-r²SCAN": 0.66, "HISS": 0.67, "r²SCAN": 0.63}, "absorbed_light_that_frees_the_carrier_eV": {"DD-r²SCAN": 6.63, "HISS": 6.59}, "doubts_on_the_cross_section": "In HSE06 the capture releases over three times its relaxation energy, where one vibration gives far too little, and other routes usually take over. An attractive centre often captures much faster through its hydrogen-like states.", "direct_multiphonon_cross_section_at_300_K_cm²": {"HSE06": "under 1e-24", "DD-r²SCAN": "under 1e-24", "HISS": "under 1e-24"}, "in_HSE06": {"coupling_eV_per_u½Å": 0.083, "coupling_taken_at": "Ge_Si–P_Si(-2)", "Sommerfeld_factor_at_300_K": 62.0}}, "agreement_between_methods": {"the_level_lies": {"in the gap's upper half": "HSE06, DD-r²SCAN, HISS and r²SCAN"}, "the_lower_barrier_on_the_curves_is": {"the electron's": "HSE06, DD-r²SCAN and HISS"}, "the_electron's_capture_is": {"not inverted": "HSE06 and r²SCAN", "inverted": "DD-r²SCAN and HISS"}, "the_hole's_capture_is": {"inverted": "HSE06, DD-r²SCAN, HISS and r²SCAN"}, "range_of_λ_among_the_hybrids_as_percent_of_its_mean": 5}, "atoms_in_HSE06": {"orbital_that_takes_the_carrier": "By Löwdin's projections at x = 0.5 and one k-point, which can make like atoms differ, it has 59% on P1 (mostly p), 7% on N8 (mostly p) and 6% on Si1 (mostly p), and 2% on the half of the atoms that is furthest from the defect.", "bonds_and_near_distances_that_change_most_Å_from_-2_to_-3": ["Si1–P1 2.605 → 2.232", "Si1–N10 1.717 → 1.808", "N1–P1 1.730 → 1.781", "N1–Si2 1.726 → 1.680", "Si1–N4 1.731 → 1.764", "Si1–N9 1.737 → 1.769"], "columns": "atom | place at x = 0, in Å from the defect's middle | move to x = 1, in Å | moments at x = 0 and 1, in μB | Bader charges likewise", "nearest_atoms": ["Ge1 | -2.57 -0.47 -0.10 | -0.01 -0.02 0.00 | 0.01 0.00 | 2.25 2.24", "P1 | 0.53 0.55 0.22 | -0.13 -0.09 0.23 | 0.51 0.00 | 1.34 0.66", "N1 | 0.56 -1.16 -0.07 | 0.04 -0.05 -0.08 | 0.05 0.00 | -2.33 -2.26", "N2 | 1.81 0.93 1.35 | 0.02 0.00 0.04 | 0.06 0.00 | -2.27 -2.27", "N3 | -4.26 -1.16 -0.12 | -0.01 0.00 -0.01 | 0.00 0.00 | -2.17 -2.18", "N4 | -1.79 -1.02 1.45 | -0.09 -0.10 0.00 | 0.03 0.00 | -2.17 -2.15", "N5 | -1.71 -0.92 -1.65 | -0.01 -0.01 -0.01 | 0.00 0.00 | -2.16 -2.16", "N6 | -2.80 1.34 -0.11 | 0.00 -0.01 0.00 | 0.00 0.00 | -2.18 -2.19", "N7 | 3.51 -1.19 -0.09 | 0.01 -0.01 0.00 | 0.00 0.00 | -2.30 -2.30", "N8 | 2.04 0.98 -1.67 | 0.10 0.02 -0.06 | 0.09 0.00 | -2.23 -2.30", "Si1 | -0.19 -1.67 1.39 | 0.03 0.17 -0.02 | 0.06 0.00 | 3.18 3.13", "Si2 | -0.12 -1.63 -1.58 | 0.01 0.01 -0.03 | 0.02 0.00 | 3.19 3.19", "N9 | 0.65 -1.15 2.82 | 0.06 -0.05 0.07 | 0.01 0.00 | -2.40 -2.40", "N10 | -0.38 -3.38 1.37 | 0.02 0.08 0.01 | 0.00 0.00 | -2.40 -2.38"]}, "curves_in_HSE06": {"columns": "x | Q in u½Å | the cell's energy in eV above its own minimum, of Ge_Si–P_Si(-2) | of Ge_Si–P_Si(-3). Brackets mark a point that the curve leaves out, as one charge's electrons are changing their state there or before it, and a dash one that wasn't obtained.", "points": ["-1.45 | -3.23 | 2.560 | –", "-1.06 | -2.37 | 1.399 | (3.748)", "-0.71 | -1.58 | 0.611 | 2.721", "-0.35 | -0.79 | 0.147 | 1.825", "0.00 | 0.00 | 0.000 | 1.087", "0.25 | 0.56 | 0.070 | 0.660", "0.50 | 1.11 | 0.279 | 0.320", "0.75 | 1.67 | 0.632 | 0.088", "1.00 | 2.23 | 1.146 | 0.000", "1.32 | 2.95 | 2.089 | 0.184", "1.57 | 3.50 | 3.069 | 0.634", "1.82 | 4.05 | (4.192) | 1.435", "2.06 | 4.59 | – | 2.639"]}, "host_crystal": {"primitive_cell_Å": ["0.0000 0.0000 -2.9061", "3.8027 -6.5865 0.0000", "-7.6055 0.0000 0.0000"], "supercell_matrix": [[0, 2, 1], [0, 1, -1], [-4, -1, 0]], "nearest_image_Å": 13.2, "means_over_directions_in_r²SCAN": {"optical_permittivity": 4.02, "static_permittivity": 7.75, "mean_longitudinal_optical_phonon_meV": 130}, "masses_of_one_band_and_valley_in_HSE06": {"electron": {"density_of_states": 0.71, "harmonic_mean": 0.47}, "hole": {"density_of_states": 1.0, "harmonic_mean": 0.96}}}, "notes_on_the_results": {"notes_with_values_in_HSE06_unless_they_name_another_method": ["In Ge_Si–P_Si(-2), P has left its site.", "Ge_Si–P_Si(-2) is never the lowest charge (a negative U), by at least 0.36 eV: -1 and -3 are equal at 5.01 eV from the valence band's edge.", "In Ge_Si–P_Si(-3), P has left its site.", "In the search for starts this pair at -3 lay above its separated parts at every Fermi level, so there it isn't bound, and would last only while they can't move."]}, "run_times": ["HSE06 relaxation and search for lower electronic states in our DFT code, 3 runs (168 atoms): 18 to 32 s each on one H100.", "HSE06 in our DFT code: both charges' relaxations, the points of both curves, and the searches for lower electronic states (168 atoms): 124 s on one H100.", "HSE06 relaxation of the perfect supercell, and band edges in the primitive cell, in our DFT code (168 atoms): 27 s on one H200.", "HSE06 electron–phonon couplings with the band edges in our DFT code (168 atoms): 107 s on one H100.", "DD-r²SCAN in our DFT code: both charges' relaxations, the points of both curves, and the searches for lower electronic states (168 atoms): 184 s on one H100.", "DD-r²SCAN relaxation of the perfect supercell, and band edges in the primitive cell, in our DFT code (168 atoms): 17 s on one H200.", "HISS in our DFT code: both charges' relaxations, the points of both curves, and the searches for lower electronic states (168 atoms): 183 s on one H100.", "HISS relaxation of the perfect supercell, and band edges in the primitive cell, in our DFT code (168 atoms): 37 s on one H200.", "r²SCAN in our DFT code: both charges' relaxations, the points of both curves, and the searches for lower electronic states (168 atoms): 499 s on 32 vCPUs (Intel Xeon 6975P-C).", "r²SCAN relaxation of the perfect supercell, and band edges in the primitive cell, in our DFT code (168 atoms): 12 s on 32 vCPUs (AMD EPYC)."]}